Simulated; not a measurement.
{"formula": "Ba4Au3S", "space_group": "Pm", "property": "relaxed structure and formation energy", "method": {"name": "r²SCAN", "program": "dft", "known_error": "On alloys and other crystals with few anions or none in our tests, it missed measured formation enthalpies by 0.05 eV per atom and volumes by 1.5% on average. Its competing phases and elements may have used any of our builds. Put on one zero, their energies agreed within 0.13 meV per atom in nine of ten, but about one magnetic run in fifty ended in another state."}, "notes": ["A learned potential took the relaxation's first steps, and DFT finished it. No distortion of lower symmetry was looked for, except any that an order of spins or orbitals brings, so the crystal may be unstable against one.", "The values with spin–orbit coupling rest on a further run, with no atom moved. All the others leave it out.", "The hull is built from a list of measured and predicted phases of these elements, in the same method. Most of those were relaxed by a learned potential and then loosely by DFT, which in a few left the potential's cell as it was.", "In our tests the cohesive energies of 22 transition metals missed by 0.4 eV per atom on average, and a compound carries its elements' errors in proportion.", "The states at the Fermi level are averaged over about 0.1 eV.", "A label such as Ba1 counts that element's sites, in the structure's order.", "The formation energy is relative to bcc Ba, fcc Au and orthorhombic S₈.", "Our list of phases has no other structure of this formula, so none was compared."], "structure": {"cell": {"a": 6.501, "b": 4.786, "c": 8.964, "beta": 100.74}, "sites": [["Ba", "1a", 0, 0, 0], ["Ba", "1a", 0.0995, 0, 0.4819], ["Ba", "1b", 0.459, 0.5, 0.8047], ["Ba", "1b", 0.5737, 0.5, 0.3156], ["Au", "1a", 0.5146, 0, 0.0578], ["Au", "1a", 0.6427, 0, 0.6091], ["Au", "1b", 0.9222, 0.5, 0.7003], ["S", "1b", 0.0602, 0.5, 0.2525]], "relaxed_in": "r²SCAN", "before_relaxation": {"source": "a calculated one from the Open Quantum Materials Database", "space_group": "Pm", "cell": {"a": 6.589, "b": 4.819, "c": 9.056, "beta": 100.55}, "sites": [["Ba", "1a", 0, 0, 0], ["Ba", "1a", 0.1067, 0, 0.4808], ["Ba", "1b", 0.4595, 0.5, 0.8041], ["Ba", "1b", 0.58, 0.5, 0.3149], ["Au", "1a", 0.5137, 0, 0.0571], ["Au", "1a", 0.6473, 0, 0.6074], ["Au", "1b", 0.9258, 0.5, 0.7005], ["S", "1b", 0.0652, 0.5, 0.2535]]}}, "values": {"formation_energy_eV_per_atom": -1.105, "energy_above_hull_meV_per_atom": 94, "cohesive_energy_eV_per_atom": 3.78, "band_gap_eV": 0.0, "states_at_fermi_level_per_eV_per_atom": 0.35, "unenhanced_sommerfeld_coefficient_mJ_per_K2_per_mol_of_atoms": 0.82, "density_g_per_cm3": 7.1, "volume_Å3_per_atom": 34.25, "magnetic_order": "none", "formation_energy_with_spin_orbit_eV_per_atom": -1.097, "band_gap_with_spin_orbit_eV": 0.0, "states_at_fermi_level_with_spin_orbit_per_eV_per_atom": 0.42, "dimensions_of_bonding": 3, "is_polar": true, "nearest_neighbours_Å": {"Au–Au": 3.02, "Ba–S": 3.13, "Ba–Au": 3.27}, "neighbours": {"Ba1": "2 S at 3.27 Å and 5 Au (2 at 3.29, 2 at 3.56 and 1 at 3.83 Å)", "Ba2": "2 S at 3.13 Å, 4 Au (1 at 3.37, 2 at 3.42 and 1 at 3.50 Å) and 5 Ba (2 at 4.13, 2 at 4.21 and 1 at 4.25 Å)", "Ba3": "6 Au (2 at 3.27, 3 at 3.32 and 1 at 3.44 Å) and 2 Ba at 4.13 Å", "Ba4": "2 S at 3.28 and 3.32 Å and 5 Au (2 at 3.30, 2 at 3.52 and 1 at 3.76 Å)", "Au1": "6 Ba (2 at 3.27, 2 at 3.29 and 2 at 3.30 Å) [octahedron, angles 83 to 97°]", "Au2 and Au3": "2 Au at 3.02 Å and 7 Ba at 3.32 to 3.83 Å", "S": "6 Ba at 3.13 to 3.32 Å [SBa₆ octahedron, angles 81 to 100°]"}, "lowest_mixture_of_other_formulas": [{"formula": "BaAu", "space_group": "Pnma", "share_of_atoms": 0.75, "formation_energy_eV_per_atom": -0.789, "structure_is_from": "the Materials Project"}, {"formula": "BaS", "space_group": "Fm-3m", "share_of_atoms": 0.25, "formation_energy_eV_per_atom": -2.428, "structure_is_from": "the Materials Project"}], "energy_above_that_mixture_meV_per_atom": 94}, "notes_on_the_results": {"notes": ["No lower state came from starting with parallel spins."]}, "run_times": {"relaxation_and_ground_state": ["The learned potential PET-MAD, first guess at the structure, which DFT may not use (8 atoms): 8 s on 4 vCPUs (AMD EPYC).", "r²SCAN single point, 4 runs (8 atoms): from 16 s (120 k-points, light settings) to 31 s (120 k-points, spin-polarised, light settings) on 4 vCPUs, summing to 91 s.", "r²SCAN single point (8 atoms, 336 k-points): 15 s on 16 vCPUs (AMD EPYC).", "r²SCAN relaxation (8 atoms, 150 k-points, 5 steps): 14 s on 16 vCPUs (AMD EPYC).", "r²SCAN single point with band energies (8 atoms, 160 k-points, bands at 234 k-points): 18 s on 16 vCPUs (AMD EPYC).", "r²SCAN single point with density of states (8 atoms, 80 k-points, 640-point k-mesh for the density of states): 15 s on 16 vCPUs (AMD EPYC).", "r²SCAN+SOC single point with density of states (8 atoms, 80 k-points, 640-point k-mesh for the density of states): 48 s on 16 vCPUs (AMD EPYC).", "Together these used 36 vCPU-minutes."]}}